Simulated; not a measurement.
{"material": "amorphous Al₁O₁.₀₉N₀.₂₇ on monolayer WS₂", "family": "amorphous insulators on monolayer channels", "design": {"channel": "WS2", "host": "Al", "guest": null, "share": 0.4, "nitrogen": 0.2}, "what": "one periodic stack of amorphous Al₁O₁.₀₉N₀.₂₇ and monolayer WS₂, with two interfaces", "formula": "Al59W12H8N17O67S24", "method": "A stack is periodic, with one perfect trigonal prismatic sheet of 12 formula units between the two faces of a film of the insulator. The film was melted and quenched alone by the learned potential PET-MAD, with every mass set to 25 u, and four hydrogens on each face, which extra anions balance (two H₂O in an oxide). Restraints kept it within 21 Å, the anions apart, and each hydrogen on an anion near its face. That potential, with D3's dispersion, laid the sheet on the film and set the stack's height. Then r²SCAN+rVV10 relaxed its atoms for up to about eight steps at Γ, and r²SCAN at one other k-point lined up the sheet and the film's middle by the potentials at their atoms. The insulator's edges are medians over 6 cells of the glass alone, which PET-MAD quenched and r²SCAN relaxed. They are from PBE0 with 1/ε∞ of exact exchange, in one snapshot of PET-MAD's zero-point and 300 K vibrations. The sheet is cut from the 2H crystal, as r²SCAN+rVV10 relaxes that. Its edges are the free sheet's in HSE06, each moved as spin–orbit coupling moves r²SCAN's. The code is our DFT code, but for the crystal, the spin–orbit shifts and the glass's ε∞, which are VASP's.", "check_against_measurements": {"summary": "This method failed its check, against 20 barriers for holes by photoemission on MoS₂ and WS₂ of one or more layers. A change of insulator was 1.31 eV off (root mean square), where 0.5 was allowed and predicting no change gives 1.28. The values were 1.0 eV off, and the worst, one each of TiO₂ and ZnO, 2.5 eV. Three changes of channel on silica were 0.95 eV off, against 0.57. Six conduction edges by internal photoemission were from 0.4 eV too low to 1.4 eV too high. These figures are from before hydrogen was tethered to the anions in the melt. The channel's gap, which the barrier for electrons subtracts, is unchecked, as are the density, the permittivity and the bonds.", "properties": {}}, "caveats": ["The barriers rest on the dipoles of the film's faces, which the potential and the assumed amount of hydrogen set, and the standard errors leave that out. The potential feels no long-range field, and nothing keeps a film unpolarised. So a stack's barriers are for the film's middle, between faces whose own can differ by 2 eV. An insulator that is grown on a sheet may meet it quite differently, and its screening of the sheet's gap isn't included.", "A stack has a gap if r²SCAN gives it over 0.3 eV at its one k-point. The others are averaged in, and the mean is unsound if they are the majority.", "By our own rule, a cell is partly crystallised if its cations' strongest Bragg peak is over half a perfect crystal's. Glassy ones have 0.15 to 0.4 of it, and some lie between.", "The hybrid's gaps of these glasses can miss those of real films by about 2 eV either way. Silica's is 9.9 eV against a measured 8.9 (Afanas'ev and Stesmans, 2000).", "The quick quench leaves defects in some films, such as molecules of water, or silicon with under four anions."], "against_photoemission": "This very pair wasn't compared. In the check's Al₂O₃ on monolayer WS₂, the barrier for holes is 0.32 eV above one group's measured value. Nitrogen moves the valence edge, and this design may miss by another amount.", "this_stack": {"electron_barrier_ev": 1.1, "hole_barrier_ev": 2.732, "r2scan_gap_at_one_k_point_ev": 2.222}, "mean_of_all_stacks": {"electron_barrier_ev": 1.687, "hole_barrier_ev": 2.151, "percent_with_a_gap": 100.0}, "partly_crystallised": false, "strongest_bragg_peak_of_the_cations": 0.146, "closest_pair_across_without_hydrogen": {"atoms": "S–O", "angstrom": 2.69}, "hydrogens_on_no_anion": 0, "oxygens_with_two_or_more_hydrogens": 0, "quench_ps": 14.4, "structure_from_learned_potential": {"lattice_angstrom": [[10.97, 0.0, 0.0], [-5.485, 9.5, 0.0], [0.0, 0.0, 26.208]], "sites_fractional": [["W", 0.1706, 0.6671, 0.0598], ["S", 0.8377, 0.3346, 0.0002], ["S", 0.8378, 0.3337, 0.1196], ["W", 0.3374, 0.0003, 0.0592], ["S", 0.0037, 0.6669, 0.0004], ["S", 0.0048, 0.6677, 0.1198], ["W", 0.1693, 0.1662, 0.0591], ["S", 0.8368, 0.8322, 0.0003], ["S", 0.8377, 0.8348, 0.1197], ["W", 0.336, 0.5004, 0.0604], ["S", 0.0033, 0.1671, 0.9995], ["S", 0.0018, 0.1646, 0.118], ["W", 0.5036, 0.8345, 0.0599], ["S", 0.1707, 0.5001, 0.0004], ["S", 0.1695, 0.5004, 0.1196], ["W", 0.5043, 0.3347, 0.0594], ["S", 0.1706, 0.0004, 0.9998], ["S", 0.1724, 0.0018, 0.1187], ["W", 0.6712, 0.667, 0.0604], ["S", 0.3371, 0.3355, 0.0007], ["S", 0.3359, 0.3326, 0.119], ["W", 0.8357, 0.9993, 0.0591], ["S", 0.5039, 0.6669, 0.0013], ["S", 0.5035, 0.6672, 0.1197], ["W", 0.6713, 0.1674, 0.0596], ["S", 0.3372, 0.8336, 0.9999], ["S", 0.337, 0.8345, 0.1192], ["W", 0.8375, 0.5006, 0.0602], ["S", 0.5047, 0.1677, 0.0002], ["S", 0.5043, 0.1688, 0.1181], ["W", 0.0043, 0.8337, 0.0599], ["S", 0.6709, 0.5009, 0.0004], ["S", 0.6697, 0.4998, 0.1197], ["W", 0.0035, 0.3334, 0.0598], ["S", 0.6695, 0.0005, 0.9997], ["S", 0.6706, 0.0011, 0.1193], ["Al", 0.0837, 0.2441, 0.6187], ["Al", 0.4767, 0.6187, 0.717], ["Al", 0.361, 0.3524, 0.885], ["Al", 0.462, 0.7156, 0.2904], ["O", 0.9359, 0.8181, 0.5404], ["O", 0.793, 0.4719, 0.2946], ["O", 0.1855, 0.8309, 0.7691], ["O", 0.9287, 0.2498, 0.6272], ["Al", 0.1517, 0.4314, 0.2507], ["Al", 0.0653, 0.6289, 0.4228], ["Al", 0.7252, 0.5239, 0.7547], ["Al", 0.6561, 0.2703, 0.6197], ["O", 0.3975, 0.2278, 0.9077], ["O", 0.4927, 0.5409, 0.8926], ["Al", 0.0787, 0.1581, 0.2448], ["O", 0.9778, 0.089, 0.5827], ["O", 0.7982, 0.8244, 0.4336], ["O", 0.6134, 0.3309, 0.7558], ["N", 0.4216, 0.9255, 0.3921], ["Al", 0.9415, 0.191, 0.3308], ["O", 0.4708, 0.5795, 0.6446], ["N", 0.3798, 0.0045, 0.2248], ["Al", 0.2325, 0.09, 0.3735], ["Al", 0.8463, 0.9151, 0.7041], ["Al", 0.3665, 0.2521, 0.5929], ["Al", 0.9391, 0.8188, 0.4021], ["Al", 0.2905, 0.7057, 0.5127], ["Al", 0.124, 0.1228, 0.7303], ["Al", 0.5933, 0.1511, 0.7627], ["O", 0.7072, 0.0583, 0.5464], ["N", 0.875, 0.1635, 0.8506], ["O", 0.1058, 0.6681, 0.3566], ["O", 0.7679, 0.1895, 0.7443], ["O", 0.2742, 0.077, 0.6228], ["O", 0.1831, 0.6199, 0.462], ["Al", 0.2803, 0.8394, 0.3441], ["Al", 0.4982, 0.3574, 0.3687], ["Al", 0.5048, 0.9689, 0.2581], ["Al", 0.8349, 0.2614, 0.6811], ["O", 0.3067, 0.4996, 0.7324], ["N", 0.1923, 0.7865, 0.5525], ["O", 0.193, 0.3212, 0.8876], ["O", 0.2475, 0.9822, 0.3247], ["O", 0.8876, 0.4829, 0.4255], ["N", 0.4501, 0.0358, 0.7127], ["Al", 0.757, 0.6965, 0.5412], ["O", 0.6375, 0.1245, 0.2827], ["Al", 0.0344, 0.2413, 0.4691], ["Al", 0.6375, 0.6818, 0.3985], ["N", 0.3506, 0.5295, 0.2646], ["O", 0.77, 0.7454, 0.2717], ["O", 0.1286, 0.2391, 0.6812], ["O", 0.3154, 0.2727, 0.3582], ["O", 0.6724, 0.2111, 0.4484], ["N", 0.5314, 0.9644, 0.8001], ["N", 0.5851, 0.7613, 0.3446], ["Al", 0.5595, 0.5674, 0.8282], ["O", 0.5956, 0.865, 0.2527], ["Al", 0.2608, 0.0427, 0.2579], ["O", 0.7752, 0.9347, 0.6499], ["O", 0.5342, 0.6787, 0.788], ["O", 0.3683, 0.8098, 0.2942], ["O", 0.95, 0.0602, 0.4808], ["O", 0.3619, 0.1419, 0.4274], ["O", 0.6713, 0.7875, 0.5385], ["O", 0.5172, 0.7072, 0.4402], ["Al", 0.7581, 0.5359, 0.4279], ["Al", 0.2058, 0.7259, 0.6188], ["Al", 0.0612, 0.2457, 0.8456], ["O", 0.1118, 0.3006, 0.2061], ["O", 0.7072, 0.321, 0.5531], ["O", 0.8195, 0.0113, 0.3539], ["N", 0.4133, 0.8279, 0.6176], ["Al", 0.8025, 0.0697, 0.6069], ["O", 0.5233, 0.8064, 0.7105], ["Al", 0.8492, 0.0073, 0.4206], ["N", 0.0603, 0.217, 0.7753], ["Al", 0.7438, 0.2127, 0.5113], ["O", 0.5774, 0.2524, 0.3624], ["O", 0.4314, 0.1214, 0.8072], ["O", 0.5745, 0.4821, 0.4169], ["Al", 0.9648, 0.5361, 0.6862], ["O", 0.967, 0.2134, 0.4068], ["Al", 0.7455, 0.9099, 0.2963], ["Al", 0.4369, 0.2685, 0.7803], ["O", 0.3463, 0.5857, 0.5415], ["O", 0.4619, 0.0821, 0.5575], ["Al", 0.3274, 0.3612, 0.2979], ["O", 0.193, 0.5617, 0.6238], ["O", 0.7768, 0.9481, 0.7606], ["N", 0.877, 0.3212, 0.3439], ["N", 0.6641, 0.1114, 0.6413], ["O", 0.3112, 0.1904, 0.7302], ["O", 0.0038, 0.4093, 0.7104], ["O", 0.1221, 0.3002, 0.304], ["O", 0.9017, 0.6106, 0.7326], ["Al", 0.971, 0.507, 0.3149], ["N", 0.5115, 0.3104, 0.6397], ["Al", 0.5214, 0.9631, 0.5671], ["Al", 0.0824, 0.8237, 0.5092], ["N", 0.8015, 0.6572, 0.3712], ["O", 0.0679, 0.5226, 0.2623], ["Al", 0.5827, 0.5058, 0.6461], ["Al", 0.5204, 0.9431, 0.6721], ["Al", 0.6053, 0.8366, 0.4889], ["Al", 0.3573, 0.952, 0.775], ["Al", 0.0525, 0.7928, 0.7262], ["Al", 0.3903, 0.1434, 0.6791], ["N", 0.1829, 0.0273, 0.5185], ["N", 0.0144, 0.9347, 0.7167], ["Al", 0.3727, 0.6353, 0.61], ["Al", 0.5357, 0.85, 0.3964], ["O", 0.6798, 0.5567, 0.5873], ["O", 0.9036, 0.0718, 0.2702], ["O", 0.9186, 0.3009, 0.4872], ["O", 0.7159, 0.581, 0.8142], ["Al", 0.7232, 0.5839, 0.3085], ["Al", 0.3057, 0.1904, 0.4842], ["O", 0.0321, 0.764, 0.4459], ["Al", 0.8563, 0.3046, 0.4163], ["O", 0.6777, 0.9721, 0.4404], ["Al", 0.6308, 0.4241, 0.5367], ["O", 0.0843, 0.9901, 0.2337], ["O", 0.2141, 0.3019, 0.4801], ["Al", 0.0048, 0.0033, 0.5335], ["O", 0.0575, 0.9956, 0.3903], ["Al", 0.3238, 0.4189, 0.529], ["O", 0.7415, 0.5644, 0.4946], ["O", 0.0876, 0.7151, 0.667], ["Al", 0.1378, 0.3704, 0.7269], ["Al", 0.8593, 0.1268, 0.7836], ["Al", 0.5921, 0.8526, 0.7728], ["Al", 0.2822, 0.9845, 0.5667], ["O", 0.248, 0.3221, 0.5873], ["O", 0.6287, 0.5728, 0.7097], ["O", 0.5356, 0.4565, 0.3113], ["Al", 0.7083, 0.2807, 0.3136], ["Al", 0.5102, 0.1099, 0.4108], ["O", 0.4218, 0.3866, 0.819], ["O", 0.4614, 0.8541, 0.511], ["O", 0.8037, 0.401, 0.6579], ["O", 0.2729, 0.2104, 0.2592], ["N", 0.439, 0.3329, 0.5275], ["H", 0.005, 0.8982, 0.2279], ["H", 0.3998, 0.5306, 0.2311], ["H", 0.4253, 0.0748, 0.1959], ["H", 0.7518, 0.7368, 0.2353], ["H", 0.5129, 0.5994, 0.9226], ["H", 0.5398, 0.9786, 0.8386], ["H", 0.8119, 0.1464, 0.8808], ["H", 0.4267, 0.1809, 0.8837]]}, "structure_after_r2scan": {"lattice_angstrom": [[10.97, 0.0, 0.0], [-5.485, 9.5, 0.0], [0.0, 0.0, 26.208]], "sites_fractional": [["W", 0.1822, 0.6731, 0.0575], ["S", 0.8494, 0.3401, 0.9976], ["S", 0.8495, 0.3395, 0.1177], ["W", 0.3491, 0.0065, 0.057], ["S", 0.0154, 0.6727, 0.9977], ["S", 0.0156, 0.6735, 0.1175], ["W", 0.181, 0.1722, 0.0567], ["S", 0.8482, 0.8379, 0.9973], ["S", 0.8493, 0.8401, 0.1174], ["W", 0.3474, 0.5063, 0.0583], ["S", 0.0141, 0.1723, 0.9968], ["S", 0.0129, 0.1693, 0.116], ["W", 0.5149, 0.8408, 0.0578], ["S", 0.182, 0.5063, 0.9978], ["S", 0.1806, 0.5062, 0.1178], ["W", 0.5156, 0.3404, 0.0572], ["S", 0.182, 0.0059, 0.997], ["S", 0.1832, 0.0072, 0.1167], ["W", 0.6827, 0.6724, 0.058], ["S", 0.3487, 0.342, 0.9983], ["S", 0.3473, 0.3382, 0.1174], ["W", 0.8476, 0.005, 0.0566], ["S", 0.5154, 0.6737, 0.9992], ["S", 0.5155, 0.6738, 0.1179], ["W", 0.6832, 0.1734, 0.0575], ["S", 0.3485, 0.8394, 0.9973], ["S", 0.3484, 0.8401, 0.1174], ["W", 0.8488, 0.5062, 0.0577], ["S", 0.5171, 0.1738, 0.9976], ["S", 0.5164, 0.1742, 0.1164], ["W", 0.0158, 0.8399, 0.0573], ["S", 0.6827, 0.5065, 0.9976], ["S", 0.6819, 0.5056, 0.1178], ["W", 0.0153, 0.3389, 0.0576], ["S", 0.681, 0.0063, 0.9972], ["S", 0.6826, 0.0067, 0.1174], ["Al", 0.0808, 0.2413, 0.6199], ["Al", 0.4754, 0.6179, 0.7182], ["Al", 0.359, 0.3504, 0.8858], ["Al", 0.4599, 0.7163, 0.2896], ["O", 0.9323, 0.8161, 0.5407], ["O", 0.7903, 0.4707, 0.2943], ["O", 0.1833, 0.8279, 0.7701], ["O", 0.9273, 0.249, 0.6284], ["Al", 0.1492, 0.4312, 0.2506], ["Al", 0.0623, 0.6286, 0.423], ["Al", 0.724, 0.5214, 0.7559], ["Al", 0.6556, 0.2705, 0.621], ["O", 0.3885, 0.2193, 0.9065], ["O", 0.4927, 0.5376, 0.8933], ["Al", 0.0767, 0.1584, 0.2452], ["O", 0.9752, 0.088, 0.5832], ["O", 0.7946, 0.8239, 0.4329], ["O", 0.6115, 0.3285, 0.7569], ["N", 0.4171, 0.9246, 0.3924], ["Al", 0.9386, 0.1908, 0.3307], ["O", 0.469, 0.5783, 0.6458], ["N", 0.3785, 0.0066, 0.2245], ["Al", 0.2286, 0.0893, 0.3734], ["Al", 0.8436, 0.912, 0.7047], ["Al", 0.3638, 0.2505, 0.5939], ["Al", 0.9355, 0.8177, 0.4019], ["Al", 0.2858, 0.702, 0.5132], ["Al", 0.1221, 0.1207, 0.7315], ["Al", 0.5915, 0.1487, 0.7641], ["O", 0.704, 0.0565, 0.5474], ["N", 0.8728, 0.1607, 0.8519], ["O", 0.1031, 0.6682, 0.3568], ["O", 0.7659, 0.1871, 0.7454], ["O", 0.2736, 0.0751, 0.6234], ["O", 0.1794, 0.6178, 0.4622], ["Al", 0.2773, 0.8395, 0.3439], ["Al", 0.4953, 0.3569, 0.3689], ["Al", 0.5014, 0.9693, 0.2582], ["Al", 0.8331, 0.2599, 0.6824], ["O", 0.3045, 0.5, 0.7329], ["N", 0.189, 0.7841, 0.5528], ["O", 0.1922, 0.3231, 0.888], ["O", 0.2439, 0.9819, 0.3245], ["O", 0.8851, 0.4825, 0.426], ["N", 0.4486, 0.0338, 0.7137], ["Al", 0.7537, 0.6938, 0.5414], ["O", 0.6355, 0.1233, 0.2835], ["Al", 0.0304, 0.2398, 0.47], ["Al", 0.635, 0.6812, 0.3975], ["N", 0.3485, 0.5293, 0.2643], ["O", 0.7689, 0.7457, 0.2715], ["O", 0.1246, 0.2367, 0.6827], ["O", 0.3129, 0.2717, 0.3578], ["O", 0.6685, 0.2103, 0.4491], ["N", 0.5299, 0.9629, 0.8012], ["N", 0.5837, 0.7628, 0.3438], ["Al", 0.558, 0.5648, 0.829], ["O", 0.5925, 0.866, 0.2521], ["Al", 0.2576, 0.0425, 0.2575], ["O", 0.7738, 0.9341, 0.6506], ["O", 0.5337, 0.6769, 0.7889], ["O", 0.3645, 0.8093, 0.294], ["O", 0.9464, 0.0585, 0.4813], ["O", 0.3577, 0.1409, 0.4277], ["O", 0.6658, 0.7826, 0.538], ["O", 0.5135, 0.7051, 0.4389], ["Al", 0.7545, 0.5342, 0.4282], ["Al", 0.2041, 0.7253, 0.6195], ["Al", 0.0585, 0.244, 0.8472], ["O", 0.1088, 0.3004, 0.2062], ["O", 0.7039, 0.3187, 0.5542], ["O", 0.8163, 0.0126, 0.3542], ["N", 0.4121, 0.8267, 0.6181], ["Al", 0.7995, 0.0699, 0.6081], ["O", 0.5229, 0.8057, 0.7116], ["Al", 0.8456, 0.0069, 0.4209], ["N", 0.0594, 0.2158, 0.7769], ["Al", 0.7395, 0.2105, 0.512], ["O", 0.5742, 0.2516, 0.3628], ["O", 0.4267, 0.1179, 0.8082], ["O", 0.5715, 0.4821, 0.417], ["Al", 0.9641, 0.5352, 0.6875], ["O", 0.9641, 0.2132, 0.4075], ["Al", 0.7408, 0.9108, 0.2965], ["Al", 0.4345, 0.2656, 0.7813], ["O", 0.3428, 0.5828, 0.5425], ["O", 0.4575, 0.0768, 0.5562], ["Al", 0.3264, 0.3613, 0.2974], ["O", 0.191, 0.5612, 0.6245], ["O", 0.7759, 0.9465, 0.7615], ["N", 0.8748, 0.3213, 0.3444], ["N", 0.6629, 0.1119, 0.6426], ["O", 0.3093, 0.1884, 0.7309], ["O", 0.0017, 0.4079, 0.7121], ["O", 0.1196, 0.2994, 0.3042], ["O", 0.9002, 0.6091, 0.7338], ["Al", 0.968, 0.5061, 0.3151], ["N", 0.5096, 0.3088, 0.6405], ["Al", 0.5175, 0.9587, 0.5666], ["Al", 0.0793, 0.8221, 0.5097], ["N", 0.7979, 0.6552, 0.3713], ["O", 0.0665, 0.5229, 0.2631], ["Al", 0.581, 0.5045, 0.6472], ["Al", 0.5193, 0.9421, 0.6728], ["Al", 0.6005, 0.8316, 0.4882], ["Al", 0.3551, 0.9492, 0.7761], ["Al", 0.0507, 0.7915, 0.7272], ["Al", 0.3885, 0.1411, 0.68], ["N", 0.1791, 0.0249, 0.519], ["N", 0.0122, 0.9332, 0.7174], ["Al", 0.3706, 0.6338, 0.6111], ["Al", 0.5325, 0.85, 0.3958], ["O", 0.6771, 0.555, 0.588], ["O", 0.9011, 0.0718, 0.2706], ["O", 0.9142, 0.299, 0.4881], ["O", 0.7145, 0.5781, 0.8153], ["Al", 0.7211, 0.5834, 0.3082], ["Al", 0.3019, 0.1881, 0.4849], ["O", 0.0287, 0.7633, 0.4462], ["Al", 0.8539, 0.3043, 0.4169], ["O", 0.6736, 0.9702, 0.4408], ["Al", 0.6276, 0.4217, 0.5374], ["O", 0.0795, 0.9885, 0.2348], ["O", 0.2102, 0.2995, 0.4812], ["Al", 0.0009, 0.0014, 0.5339], ["O", 0.0537, 0.9949, 0.3904], ["Al", 0.3208, 0.4166, 0.53], ["O", 0.7382, 0.561, 0.4951], ["O", 0.0857, 0.7138, 0.668], ["Al", 0.136, 0.3693, 0.7283], ["Al", 0.8578, 0.1249, 0.7848], ["Al", 0.591, 0.8511, 0.7741], ["Al", 0.2789, 0.9821, 0.567], ["O", 0.2455, 0.3205, 0.5886], ["O", 0.6271, 0.5707, 0.7109], ["O", 0.5334, 0.4565, 0.3116], ["Al", 0.7059, 0.2804, 0.3139], ["Al", 0.5066, 0.1092, 0.4112], ["O", 0.4201, 0.3848, 0.8194], ["O", 0.4576, 0.8489, 0.5112], ["O", 0.8035, 0.4009, 0.6589], ["O", 0.2717, 0.211, 0.2586], ["N", 0.4355, 0.3309, 0.5284], ["H", 0.995, 0.8984, 0.2371], ["H", 0.3968, 0.5299, 0.2307], ["H", 0.4242, 0.078, 0.196], ["H", 0.7496, 0.7368, 0.2353], ["H", 0.5114, 0.5985, 0.9225], ["H", 0.5365, 0.9767, 0.8397], ["H", 0.8088, 0.1452, 0.8817], ["H", 0.4119, 0.1687, 0.8819]]}, "definitions": "The barrier for holes is the channel's valence edge less the insulator's, and that for electrons is the insulator's conduction edge less the channel's. By our own rule, the glass's valence edge passes over one filled level for every 20 anions, which in oxides usually puts it 0.2 to 0.7 eV under the highest, and with nitrogen can put it further. Its conduction edge passes over up to as many empty levels that are spread over fewer than ten atoms.", "run_times": ["r²SCAN and HSE06 on the channel in our DFT code, 2 runs (3 to 12 atoms): 22 to 28 s each on 16 vCPUs (AMD EPYC, Intel Xeon).", "melt, quench and vibrations of the glass with PET-MAD, 6 runs (130 atoms): 1,934 to 3,005 s each on 4 vCPUs (AMD EPYC).", "r²SCAN relaxation of the glass in our DFT code, 6 runs (130 atoms): 76 to 394 s each on 16 vCPUs (AMD EPYC, Intel Xeon).", "levels of the glass in our DFT code, once with HSE06 and twice with dielectric-dependent PBE0, 6 runs (130 atoms): 138 to 437 s each on 16 vCPUs (AMD EPYC, Intel Xeon).", "melt and quench of the film with PET-MAD, 16 runs (151 atoms): 1,506 to 2,755 s each on 4 vCPUs (AMD EPYC, Intel Xeon).", "relaxation of the sheet on the film with PET-MAD and D3, 16 runs (187 atoms): 468 to 978 s each on 4 vCPUs (AMD EPYC, Intel Xeon).", "r²SCAN+rVV10 relaxation of the stack in our DFT code, 16 runs (187 atoms): 49 to 110 s each on 16 vCPUs (AMD EPYC, Intel Xeon)."]}